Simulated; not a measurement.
{"material": "amorphous SiO₂/largely crystalline HfO₂ with an oxide layer of 50% B and 50% Dy", "family": "dipole layers between amorphous silica and largely crystalline hafnia", "design": {"dopant": "B", "codopant": "Dy", "share": 50}, "added_cations_1e14_per_cm2": {"B": 3.63, "Dy": 3.63}, "method": "Learned potentials made this structure. NEP89 quenched the two films, and PET-MAD relaxed them, and then, with every mass set to 25 u, melted the middle of the stack at 5000 K, held it at 3200 K for 4.5 ps, cooled it to 1400 K in 9 ps and then to 100 K, and relaxed it. r²SCAN in our DFT code at 500 eV (PAW, Γ point, dipole correction) then relaxed it for up to 12 steps, towards 0.12 eV/Å. Atoms tagged 0 stayed where the potentials put them, and those tagged 2 moved as one body. The undoped stacks' and crystalline oxides' values were calculated beforehand in our DFT code, with the same PAW files. A threshold shift is the vacuum step of a blank, which is the same stack with a layer of HfO₂, less this stack's. The learned potential is poor for open 4f shells, so it melted Y in place of Dy, and only the DFT relaxation tells the two apart. There Dy is trivalent, with its 4f electrons held in the core, so their levels are left out of the gap.", "check_against_measurements": "This method missed its check: for six elements, differences between mean shifts were 0.32 V off, where 0.25 was allowed and predicting no change gives 0.44. That supports a large change's direction, and not its size. The other quantities are unchecked. No measured shift was compared for B. Measured with Dy alone, in other stacks: about −0.25 V from a 1 nm cap, of which an unknown share reached the interface (Van Elshocht et al., Journal of Vacuum Science and Technology B 27, 209, 2009).", "limits": "There is no silicon channel, gate metal or fixed charge, and the layer was put at the interface by hand. The potentials have no explicit long-range electrostatics. PET-MAD's energies favour large dipoles more than r²SCAN's do, so it probably exaggerates differences between layers. The slab's free faces can set its gap. The melt's height is fixed by an assumed volume for each oxide, which the added thickness mostly repeats.", "note": "This is one small glass. Its step scatters from glass to glass by 0.6 to 1.2 V, depending on the layer, so only the mean of many is a prediction. A state's shares are as our DFT code divides it among the atoms, and another division would give other shares.", "caution": "Some of these results are doubtful; see the notes after them.", "zero_of_the_shifts": "The blank only adds HfO₂ to HfO₂, which should shift nothing, yet its vacuum step lies 0.26 ± 0.05 V from that of the stack with no layer, for an unknown cause. So the zero of these shifts is unsure by about that much, and those from the blank were mostly more negative than the measured ones.", "threshold_shift_of_all_cells_V": {"mean": -0.361, "standard_error": 0.077, "cells": 128, "mean_from_the_stack_with_no_layer": -0.097}, "r2SCAN": {"vacuum_step_hafnia_less_silica_eV": -1.252, "slab_gap_eV": 4.371, "highest_filled_state_shares": {"O": 0.95, "Si": 0.0, "Hf": 0.05, "Dy": 0.0, "B": 0.0}, "lowest_empty_state_shares": {"O": 0.41, "Si": 0.0, "Hf": 0.59, "Dy": 0.0, "B": 0.0}, "threshold_shift_V": -1.134, "largest_force_left_eV_per_angstrom": 0.083, "dopants": {"B": {"effective_coordination_number": 2.91, "oxygen_bond_angstrom": 1.364, "share_of_its_oxygens_on_Si": 0.45, "share_of_its_oxygens_on_Hf": 0.18}, "Dy": {"effective_coordination_number": 5.06, "oxygen_bond_angstrom": 2.238, "share_of_its_oxygens_on_Si": 0.5, "share_of_its_oxygens_on_Hf": 0.55}}, "Si_O_Si_bridges": 38, "oxygens_on_one_Si": 20, "O_O_bonds": 0}, "structure_from_the_learned_potentials": {"cell_angstrom": [10.5, 10.5, 29.0], "elements": "O Si Si Si O O O Si O O O Si Si O Si O Si Si Si O Si O O Si O O O Si Si O O O O O Si O O Si O O Si O O O O Si O O Si O O O O Si O Si O O O Si Si O O Si O O O O O O O O Hf O O Hf O O O O Hf O O Hf Hf O Hf O O O Hf O Hf O O O O O Hf O Hf O O O Hf O O Hf O O Hf Hf O O Hf O O O O Hf Hf O O O O Hf O Hf O O Hf O O O Hf O O O Hf O Hf O O Hf O O O O O Dy O O O B B O Dy B Dy O Dy O O B", "tags": "11100011111001000110111001011001110001011000001100101011000001110010000121212211121221122211111221212111221211112122221122111122221211222222112111111111111111111111", "positions_angstrom": [[2.7, 1.762, 11.39], [3.679, 3.061, 11.377], [6.403, 7.371, 9.195], [1.159, 3.825, 6.009], [6.919, 7.622, 6.025], [6.469, 1.469, 6.246], [10.418, 4.405, 10.086], [10.317, 5.106, 11.581], [9.956, 8.909, 12.086], [7.736, 10.075, 10.938], [4.031, 9.937, 11.418], [8.874, 3.632, 6.335], [10.361, 4.846, 8.51], [8.659, 5.494, 16.172], [3.841, 4.795, 5.813], [1.033, 4.197, 7.596], [7.846, 0.888, 6.924], [7.182, 0.783, 10.003], [4.671, 9.797, 9.944], [4.77, 3.497, 5.414], [6.609, 3.019, 11.939], [9.999, 0.627, 10.461], [5.498, 7.265, 15.086], [8.081, 8.376, 6.909], [1.217, 0.791, 8.246], [6.714, 4.582, 11.617], [1.856, 8.238, 7.427], [7.666, 5.84, 17.368], [0.594, 10.415, 9.478], [8.982, 2.022, 6.628], [10.392, 9.069, 8.879], [5.086, 2.544, 11.999], [5.406, 8.368, 9.956], [2.263, 10.323, 18.184], [2.26, 1.358, 7.143], [3.602, 4.779, 7.412], [3.718, 9.927, 8.637], [9.21, 10.221, 11.611], [2.317, 4.683, 5.221], [7.433, 2.183, 10.818], [2.615, 0.167, 11.725], [7.567, 8.204, 8.468], [1.594, 2.268, 5.995], [10.159, 4.002, 5.383], [4.715, 6.122, 5.492], [6.066, 3.047, 6.297], [3.068, 4.211, 12.284], [5.606, 0.598, 9.802], [0.318, 7.854, 7.902], [0.245, 6.421, 8.676], [0.898, 6.193, 12.169], [8.157, 9.908, 6.368], [8.428, 9.438, 14.686], [4.162, 3.597, 8.355], [9.016, 0.631, 12.993], [1.607, 7.105, 16.357], [7.372, 3.883, 5.773], [3.384, 2.216, 7.956], [7.768, 0.681, 8.509], [3.17, 9.232, 7.26], [5.41, 7.195, 6.501], [3.978, 3.758, 9.932], [7.095, 6.384, 10.226], [4.062, 6.61, 15.09], [5.585, 6.609, 8.016], [2.811, 0.039, 6.367], [1.717, 9.961, 10.551], [9.612, 7.793, 6.782], [8.996, 4.578, 7.657], [4.389, 8.449, 6.569], [5.712, 3.369, 7.869], [8.811, 5.552, 18.648], [4.118, 0.018, 23.351], [10.465, 3.628, 18.954], [5.59, 0.019, 21.966], [2.596, 6.948, 19.551], [2.825, 8.776, 23.723], [8.11, 7.017, 21.771], [5.485, 2.197, 15.051], [1.868, 4.101, 17.418], [1.957, 4.934, 13.676], [8.114, 3.518, 21.772], [1.473, 5.309, 20.197], [4.118, 3.519, 23.353], [6.702, 5.271, 22.257], [4.07, 8.214, 19.362], [10.362, 4.782, 17.198], [5.585, 7.02, 21.963], [0.019, 1.768, 23.774], [0.018, 8.77, 23.776], [3.257, 3.357, 16.188], [6.887, 4.997, 20.158], [8.56, 3.397, 19.725], [7.578, 10.476, 17.554], [6.883, 8.734, 20.153], [2.865, 0.02, 21.765], [5.266, 8.767, 23.779], [1.616, 8.839, 20.167], [9.37, 3.518, 23.354], [7.492, 7.446, 17.704], [1.452, 5.273, 22.252], [7.694, 3.06, 18.003], [1.16, 6.876, 17.914], [2.948, 6.838, 13.861], [1.455, 1.771, 22.25], [0.334, 7.022, 21.961], [1.167, 8.442, 15.53], [6.705, 1.769, 22.259], [1.583, 1.676, 20.083], [6.794, 2.08, 20.197], [7.153, 0.179, 19.494], [3.549, 10.05, 19.65], [5.59, 3.52, 21.966], [6.191, 5.165, 17.447], [1.454, 8.771, 22.249], [0.339, 0.02, 21.96], [0.017, 5.27, 23.776], [5.263, 5.27, 23.779], [3.239, 7.092, 16.444], [5.468, 4.169, 18.977], [9.368, 7.019, 23.353], [8.116, 0.013, 21.773], [3.95, 2.972, 18.219], [5.293, 10.314, 15.491], [5.227, 0.289, 19.08], [0.409, 0.002, 19.33], [2.863, 3.521, 21.769], [9.373, 0.017, 23.352], [8.076, 5.271, 23.727], [8.079, 1.771, 23.728], [8.817, 1.555, 17.188], [2.823, 5.275, 23.722], [3.874, 5.264, 19.411], [1.793, 3.228, 14.792], [6.704, 8.769, 22.256], [2.858, 7.028, 21.767], [0.338, 3.521, 21.961], [2.826, 1.772, 23.722], [4.115, 7.021, 23.351], [5.267, 1.769, 23.779], [2.131, 3.578, 19.385], [10.249, 0.531, 14.915], [8.076, 8.768, 23.729], [8.337, 7.493, 19.642], [9.133, 1.319, 19.406], [9.524, 8.965, 19.475], [7.238, 2.822, 13.448], [8.814, 5.691, 11.679], [0.942, 5.826, 15.548], [1.143, 8.225, 13.186], [0.01, 0.459, 17.453], [2.08, 10.217, 13.173], [3.88, 4.934, 15.113], [7.555, 5.552, 11.174], [9.195, 10.42, 14.248], [9.966, 3.082, 16.266], [6.774, 8.872, 15.953], [6.811, 2.251, 14.656], [9.785, 2.585, 14.164], [3.484, 1.334, 15.847], [1.631, 0.031, 16.03], [0.119, 3.991, 12.747], [7.842, 1.792, 15.374], [4.792, 1.021, 15.478]]}, "structure_after_r2SCAN": {"cell_angstrom": [10.5, 10.5, 29.0], "elements": "O Si Si Si O O O Si O O O Si Si O Si O Si Si Si O Si O O Si O O O Si Si O O O O O Si O O Si O O Si O O O O Si O O Si O O O O Si O Si O O O Si Si O O Si O O O O O O O O Hf O O Hf O O O O Hf O O Hf Hf O Hf O O O Hf O Hf O O O O O Hf O Hf O O O Hf O O Hf O O Hf Hf O O Hf O O O O Hf Hf O O O O Hf O Hf O O Hf O O O Hf O O O Hf O Hf O O Hf O O O O O Dy O O O B B O Dy B Dy O Dy O O B", "tags": "11100011111001000110111001011001110001011000001100101011000001110010000121212211121221122211111221212111221211112122221122111122221211222222112111111111111111111111", "positions_angstrom": [[2.641, 1.728, 11.353], [3.633, 3.019, 11.345], [6.396, 7.383, 9.193], [1.159, 3.825, 6.009], [6.919, 7.622, 6.025], [6.469, 1.469, 6.246], [10.36, 4.366, 10.053], [10.213, 5.042, 11.538], [9.887, 8.856, 11.97], [7.681, 10.034, 10.84], [4.012, 9.928, 11.418], [8.874, 3.632, 6.335], [10.361, 4.846, 8.51], [8.474, 5.387, 15.942], [3.841, 4.795, 5.813], [1.033, 4.197, 7.596], [7.846, 0.888, 6.924], [7.137, 0.786, 9.971], [4.657, 9.798, 9.946], [4.77, 3.497, 5.414], [6.525, 3.012, 11.867], [9.977, 0.62, 10.425], [5.359, 7.145, 14.969], [8.081, 8.376, 6.909], [1.217, 0.791, 8.246], [6.526, 4.562, 11.478], [1.856, 8.238, 7.427], [7.445, 5.728, 17.114], [0.592, 10.411, 9.468], [8.982, 2.022, 6.628], [10.392, 9.069, 8.879], [5.027, 2.466, 11.959], [5.399, 8.377, 9.952], [2.075, 10.182, 17.955], [2.26, 1.358, 7.143], [3.602, 4.779, 7.412], [3.718, 9.927, 8.637], [9.149, 10.171, 11.51], [2.317, 4.683, 5.221], [7.399, 2.182, 10.781], [2.589, 0.139, 11.717], [7.567, 8.204, 8.468], [1.594, 2.268, 5.995], [10.159, 4.002, 5.383], [4.715, 6.122, 5.492], [6.066, 3.047, 6.297], [3.025, 4.176, 12.233], [5.563, 0.616, 9.781], [0.318, 7.854, 7.902], [0.245, 6.421, 8.676], [0.774, 6.147, 12.091], [8.157, 9.908, 6.368], [8.358, 9.315, 14.525], [4.162, 3.597, 8.355], [8.876, 0.566, 12.875], [1.42, 7.003, 16.168], [7.372, 3.883, 5.773], [3.384, 2.216, 7.956], [7.768, 0.681, 8.509], [3.17, 9.232, 7.26], [5.41, 7.195, 6.501], [3.96, 3.743, 9.924], [7.103, 6.429, 10.238], [3.916, 6.518, 14.976], [5.585, 6.609, 8.016], [2.811, 0.039, 6.367], [1.694, 9.919, 10.549], [9.612, 7.793, 6.782], [8.996, 4.578, 7.657], [4.389, 8.449, 6.569], [5.712, 3.369, 7.869], [8.568, 5.444, 18.418], [3.834, -0.112, 23.099], [10.228, 3.516, 18.734], [5.306, -0.11, 21.714], [2.392, 6.804, 19.316], [2.541, 8.646, 23.471], [7.826, 6.888, 21.52], [5.376, 2.147, 14.89], [1.662, 3.985, 17.215], [1.826, 4.856, 13.574], [7.83, 3.389, 21.521], [1.229, 5.193, 19.953], [3.834, 3.389, 23.102], [6.418, 5.142, 22.005], [3.854, 8.093, 19.208], [10.163, 4.69, 17.002], [5.301, 6.89, 21.712], [-0.265, 1.639, 23.522], [-0.266, 8.64, 23.524], [3.09, 3.235, 16.019], [6.638, 4.87, 19.915], [8.327, 3.277, 19.501], [7.386, 10.362, 17.329], [6.618, 8.608, 19.903], [2.581, -0.11, 21.513], [4.982, 8.638, 23.527], [1.36, 8.702, 19.914], [9.086, 3.389, 23.102], [7.263, 7.331, 17.456], [1.168, 5.144, 22.0], [7.472, 2.941, 17.781], [0.911, 6.746, 17.696], [2.834, 6.771, 13.735], [1.171, 1.641, 21.998], [0.05, 6.892, 21.709], [1.013, 8.351, 15.346], [6.421, 1.639, 22.007], [1.328, 1.543, 19.843], [6.531, 1.958, 19.942], [6.926, 0.044, 19.254], [3.338, 9.93, 19.436], [5.306, 3.39, 21.715], [5.981, 5.027, 17.208], [1.17, 8.642, 21.997], [0.055, -0.109, 21.708], [-0.267, 5.141, 23.524], [4.979, 5.14, 23.528], [3.05, 7.001, 16.312], [5.264, 4.016, 18.736], [9.084, 6.89, 23.101], [7.832, -0.117, 21.521], [3.72, 2.82, 18.031], [5.184, 10.24, 15.168], [5.006, 0.14, 18.812], [0.186, -0.144, 19.098], [2.579, 3.392, 21.518], [9.089, -0.113, 23.101], [7.792, 5.142, 23.475], [7.795, 1.642, 23.476], [8.644, 1.442, 17.001], [2.539, 5.145, 23.471], [3.654, 5.121, 19.181], [1.632, 3.104, 14.638], [6.42, 8.64, 22.005], [2.574, 6.899, 21.515], [0.054, 3.392, 21.709], [2.542, 1.642, 23.47], [3.831, 6.891, 23.1], [4.983, 1.639, 23.527], [1.902, 3.451, 19.168], [10.169, 0.427, 14.723], [7.792, 8.639, 23.478], [8.074, 7.373, 19.4], [8.909, 1.198, 19.187], [9.242, 8.858, 19.24], [7.168, 2.862, 13.368], [8.684, 5.512, 11.705], [0.775, 5.731, 15.343], [1.084, 8.17, 13.054], [-0.172, 0.336, 17.234], [2.039, 10.172, 13.153], [3.702, 4.851, 15.013], [7.444, 5.502, 11.14], [9.096, 10.318, 14.097], [9.777, 2.978, 16.085], [6.648, 8.802, 15.722], [6.702, 2.19, 14.51], [9.693, 2.478, 14.009], [3.377, 1.23, 15.643], [1.515, -0.064, 15.829], [0.072, 3.905, 12.646], [7.713, 1.628, 15.179], [4.678, 0.944, 15.245]]}, "notes_on_the_results": {"known_limit": "Where our DFT code holds a lanthanide's 4f shell in the core, it uses pslibrary's PAW files with an added f projector. That projector was set by agreement with VASP, so a repeat in VASP isn't wholly independent. "}, "run_times": ["melt and quench of 2 cells with the learned potential PET-MAD, 64 runs (164 atoms): 2,063 to 5,415 s each on 4 vCPUs (AMD EPYC, Intel Xeon).", "r²SCAN relaxation in our DFT code, 128 runs (164 atoms): 121 to 945 s each on 16 vCPUs (AMD EPYC, Intel Xeon).", "HSE06 single point in our DFT code, 4 runs (164 atoms): 488 to 1,310 s each on 16 vCPUs (AMD EPYC, Intel Xeon)."]}